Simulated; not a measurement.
{"formula": "TaPt14Cu", "space_group": "P4/mmm", "property": "optical response and colour of a metal", "method": {"name": "r²SCAN", "program": "dft", "known_error": "In our tests on 21 metals, its reflectance near 633 nm missed the measured one by 4 percentage points in the median, but by 19 to 28 in copper, TiN and AuAl₂, and in an earlier test by 38 in VN."}, "notes": ["The spectrum is that of independent particles, without local fields or spin–orbit coupling. The free electrons' damping isn't calculated, but taken as 0.1 eV. The transitions between bands are smeared by 0.1 eV, and their lifetimes, which would smooth peaks and dips, are left out.", "A reflectance is a flat surface's at normal incidence, and the colour is that of its mirror reflection in daylight. They and ε are means over polarisations. The film is free-standing and has that mean ε, and the sunlight is AM1.5G. The sphere is far smaller than the wavelength, and a value for a range is a mean over photon energy. The dip is the lowest clear local minimum from 390 to 750 nm, and its place is only rough.", "The lowest plasmon is taken as the first energy at which ε₁ rises through zero with an ε₂ under 2, or under 5 if that zero is sharp."], "structure": {"cell": {"a": 5.551, "c": 7.879}, "sites": [["Ta", "1a", 0, 0, 0], ["Pt", "1b", 0, 0, 0.5], ["Pt", "1d", 0.5, 0.5, 0.5], ["Pt", "2e", 0, 0.5, 0.5], ["Pt", "2f", 0, 0.5, 0], ["Pt", "8r", 0.25, 0.25, 0.2426], ["Cu", "1c", 0.5, 0.5, 0]], "relaxed_in": "r²SCAN", "starting_structure": "a calculated one from the Alexandria database"}, "values": {"unscreened_plasma_energy_of_free_electrons_eV": 4.69, "least_unscreened_plasma_energy_over_polarisations_eV": 4.12, "polarisation_of_plasmon_and_onset": "across c", "lowest_plasmon_eV": null, "interband_onset_eV": null, "reflectance_percent": {"450 nm": 68, "550 nm": 71, "633 nm": 72, "650 nm": 71}, "permittivity_at_633_nm": {"ε1": -17, "ε2": 34}, "dip_in_reflectance": {"wavelength_nm": 740, "reflectance_percent": 68}, "interband_ε2": {"0.5 eV": 148, "0.75 eV": 89, "1 eV": 64, "1.25 eV": 44, "1.5 eV": 33, "2 eV": 32, "3 eV": 13, "5 eV": 6.6}, "plasmonic_quality_−ε1/ε2_at_633_nm": 0.49, "colour_CIELAB": {"L*": 87, "a*": 0, "b*": 2, "C*": 2}, "sunlight_absorbed_by_an_opaque_piece_percent": 27, "daylight_through_a_10_nm_film_percent": 14, "width_of_hyperbolic_range_eV": 0.0, "absorption_of_a_small_sphere_in_water_um2_per_um3": {"400 to 700 nm": 11, "700 to 1350 nm": 3.0}, "mean_interband_ε2_from_800_to_2500_nm": 70}, "ground_state": {"method": "r²SCAN", "program": "dft", "energy_above_hull_meV_per_atom": 41, "magnetic_order": "none"}, "notes_on_the_results": {"notes": ["The free electrons' plasma energy is 4.69 eV (5.0 across c and 4.1 along c). The plasmon is given for light polarised across c, where the crystal conducts best. That polarisation's ε₁ first rises through zero at 6.67 eV, but with an ε₂ of 4.6 that is too damped to count as a plasmon. With such a loss a zero counts only if its width is under a fifth of its energy, and this one's width is more than that energy. That polarisation has no plasmon up to 24 eV.", "For light polarised across c, the ε₂ of the transitions between bands is already over 1 at 0.3 eV, the lowest energy that is looked at, so no onset is given.", "The absorption of a small sphere of it in water has no strong, clear peak between 0.5 and 5 eV, but rises to 81 μm² per μm³ by 5 eV. The sphere's plasmon needs ε₁ near −3.5 and a small ε₂.", "From 6.67 eV to 6.89 eV, ε₁ is negative for one polarisation and positive for another, and that is the widest of several such stretches. But to count as hyperbolic it has to be larger in size than ε₂ in both, and no such range is 0.05 eV wide. Within that stretch it comes nearest at 6.87 eV, where ε is 0.05 + 4.6i across c and −0.08 + 3.9i along c."]}, "run_times": {"this_property": ["r²SCAN single point with independent-particle optics (16 atoms, 256 k-points, 294 bands, k·p interpolation between the k-points): 5.2 min on 4 vCPUs (Intel Xeon)."]}}